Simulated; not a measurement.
{"formula": "MgGeS3", "space_group": "C2/m", "property": "Bader charges", "method": {"name": "r²SCAN+rVV10, with Bader's analysis of the density", "program": "our DFT code", "known_error": "In our tests on over 100 crystals, our DFT code's and VASP's mean charges of an element differed by 0.01 e in the median, and by about 0.3 e at most, in perchlorates, where our DFT code's match a calculation with all the electrons."}, "notes": ["Sites are numbered by element in the order of the structure's list, and are given only where an element's atoms differ by 0.05 e or more.", "A Bader charge is not an oxidation state: in a salt it's usually smaller, and in an alloy it also counts how the atoms share the space.", "Our own script averages the atoms' charges, and gives any maximum of the density on a bond between two like atoms of a non-metal or metalloid to those atoms.", "The remaining notes are on the crystal's structure and ground state.", "The gap in r²SCAN+rVV10 is typically 20 to 30% too narrow, by our tests."], "structure": {"cell": {"a": 12.422, "b": 3.57, "c": 9.916, "beta": 93.73}, "sites": [["Mg", "4i", 0.1449, 0, 0.3993], ["Ge", "4i", 0.421, 0, 0.213], ["S", "4i", 0.1427, 0, 0.9057], ["S", "4i", 0.3498, 0, 0.4159], ["S", "4i", 0.4029, 0, 0.767]], "relaxed_in": "r²SCAN+rVV10", "starting_structure": "a calculated one from the Alexandria database"}, "values": {"mean_charges_e": {"Mg": 1.69, "Ge": 1.42, "S": -1.04}, "charges_of_unlike_sites_e": {"S1": -0.69, "S2": -1.3, "S3": -1.12}, "mean_basin_volumes_Å3": {"Mg": 6.2, "Ge": 13.1, "S": 30.2}}, "ground_state": {"method": "r²SCAN+rVV10", "program": "our DFT code", "energy_above_hull_meV_per_atom": 88, "magnetic_order": "none"}, "run_times": {"this_property": ["Our DFT code, r²SCAN+rVV10 single point with Bader charges (10 atoms, 180 k-points): 9 s on 16 vCPUs (Intel Xeon)."]}}